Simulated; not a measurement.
{"material": "Pm-3m Ti₃AlN(111) on P4₂/mnm TaO₂(100)", "family": "joints between two conductors", "design": {"substrate": "TaO2", "film": "Ti3AlN", "fit": 1}, "method": "One abrupt interface between two stoichiometric slabs in vacuum, at 0 K, with the film strained to the substrate. Indices are on the axes of each space group's standard setting. Each crystal was relaxed beforehand in r²SCAN+rVV10 in VASP. The learned potential PET-MAD ranked its faces and endings, and with D3 chose the arrangement, and but for magnetic metals and some other magnets set the film's thinning and inner displacements and each slab's far face, which DFT holds as they are. r²SCAN+rVV10 in our DFT code (PAW, 480 eV, dipole correction) relaxed up to 6 Å on each side of the interface, and the same atoms of each slab alone, for up to three pairs of endings. The values are those of the pair with the highest work of separation less the cost of its two cuts, which is the potential's less what the bare slabs gain in DFT.", "check_against_measurements": {"summary": "The works were compared with published values for 30 pairs. The 6 pairs of solid elements, whose values rest on estimated surface energies, were 0.27 J/m² off (root mean square), but the 24 of a metal on a carbide, nitride or boride, mostly measured as liquid drops and then raised by 28% (the median by which the solid metals' calculated surface energies exceed their liquids' measured surface tensions), were 1.3 J/m² too high on average, and their differences hardly beat predicting none (1.15 against 1.26 J/m²). The work functions of 41 faces, nearly all of elements, were 0.31 eV off, and 0.11 eV too low on average. Works between other compounds, and the distance, are unchecked. About a fifth of the library was added after this comparison: most of its magnets, ordered alloys and semimetals, every crystal of over 24 atoms, and those with Pr, Nd or a noble gas.", "properties": {"work of separation": {"bar": "missed, with an error in a change of 1.18 J/m², against a bar of 0.45 and 1.44 for predicting no change", "least_change_taken_as_resolved": "1.45 J/m²"}, "contact potential": {"bar": "missed, with an error in a change of 0.41 eV, against a bar of 0.30 and 0.82 for predicting no change", "least_change_taken_as_resolved": "0.45 eV"}}}, "warnings": ["Nothing tests how far the two crystals would react in time, or whether this interface could be grown. Other faces, endings or oxygen contents can give very different values."], "substrate": {"formula": "TaO2", "space_group": "P4_2/mnm", "lattice_lengths_A": [4.948, 4.948, 2.853], "face": "(100)", "cells_in_the_ending": 1, "outer_planes_before_relaxing": "O, Ta at 1.1 Å, O at 2.1 Å, O at 2.5 Å", "on_the_relaxed_bare_face": "each element's outermost atom lies at a depth of 0.0 Å for O and 1.0 Å for Ta", "bare_work_function_eV": 4.34}, "film": {"formula": "Ti3AlN", "space_group": "Pm-3m", "lattice_lengths_A": [4.11, 4.11, 4.11], "face": "(111)", "cells_in_the_ending": 1, "outer_planes_before_relaxing": "Ti₃Al, N at 1.2 Å, Ti₃Al at 2.4 Å", "on_the_relaxed_bare_face": "each element's outermost atom lies at a depth of 0.0 Å for Al, 0.2 Å for Ti and 1.4 Å for N", "note": "The lattice lengths are the unstrained crystal's, and the bare levels the strained film's.", "bare_work_function_eV": 4.6}, "fit": "1 cell of Ti₃AlN(111) on 2 of TaO₂(100), with [1-10] along [001], in 28.2 Å² and 55 atoms; the film is strained by −1.7% and −1.8% in the plane and +1.8% along its normal", "values": {"work_of_separation_J_per_m2": 3.58, "shortest_distance_across_A": 2.02, "contact_potential_eV": 0.26}, "standard_errors": {}, "definitions": {"work_of_separation_J_per_m2": "The energy to part the interface into two relaxed slabs, with the film still strained.", "shortest_distance_across_A": "The shortest distance between an atom of the substrate and one of the film.", "contact_potential_eV": "The film's work function less the substrate's, on the bare faces that join."}, "search": ["the learned potential PET-MAD, with D3's dispersion, relaxed 32 placings of 2 pairs of endings, and has a work of separation of 3.64 J/m² for this one", "TaO₂ ends, before relaxing and in one cell of its face, in O, Ta at 1.1 Å, O at 2.1 Å, O at 2.5 Å", "Ti₃AlN ends, before relaxing and in one cell of its face, in Ti₃Al, N at 1.2 Å, Ti₃Al at 2.4 Å"], "other_endings": ["in the same DFT with Ti₃AlN ending in N, Ti₃Al at 1.2 Å, N at 2.4 Å, which ranks 0.85 J/m² behind: contact potential +0.68 eV and work of separation 2.73 J/m², with a bare work function of 5.02 eV for Ti₃AlN and Al–O nearest across (its joined cell's furthest atom, of Ti, moved 0.55 Å)"], "bonding": "shortest distance across 2.02 Å (Ti–O, the film's atom first); contacts within 1.17 times their covalent radii and 0.7 Å of both atoms' shortest: Ti–O 17.7 per nm² at 2.02–2.21 Å, Al–Ta 7.1 per nm² at 2.80–2.83 Å, Ti–Ta 7.1 per nm² at 2.82–2.86 Å", "structure": {"cell_A": [[-5.707, 0.0, 0.0], [-2.853, -4.948, 0.0], [0.0, 0.0, 38.4]], "symbols": "O Ta O O Ta O O Ta O O Ta O O Ta O O Ta O O Ta O O Ta O O Ta O O Ta O N Ti Ti Ti Al N Ti Ti Ti Al N Ti Ti Ti Al N Ti Ti Ti Al N Ti Ti Ti Al", "substrate_atoms": 30, "positions_from_the_learned_potential_A": [[-4.28, -4.56, 7.27], [-2.85, -0.05, 8.51], [-4.28, -1.33, 9.2], [-5.71, -3.67, 9.86], [-4.28, -2.49, 10.89], [-5.71, -1.33, 11.86], [-4.28, -3.85, 12.31], [-2.85, 0.0, 13.35], [-4.28, -1.12, 14.32], [-5.72, -3.52, 14.78], [-4.22, -2.47, 15.81], [-5.69, -1.41, 16.74], [-4.28, -3.83, 17.23], [-5.65, -4.92, 18.33], [-4.28, -1.27, 19.2], [-7.13, -4.56, 7.27], [-5.7, -0.05, 8.51], [-1.42, -1.33, 9.2], [-2.86, -3.67, 9.86], [-7.13, -2.49, 10.89], [-2.86, -1.33, 11.86], [-7.14, -3.85, 12.31], [0.0, 0.0, 13.35], [-1.43, -1.11, 14.35], [-2.85, -3.56, 14.74], [-1.48, -2.49, 15.86], [-2.87, -1.33, 16.79], [-7.15, -3.89, 17.26], [-0.06, -0.01, 18.31], [-1.43, -1.5, 18.97], [-4.29, -4.53, 31.13], [-5.72, -3.7, 30.21], [-2.86, -3.7, 30.2], [-1.44, -1.24, 30.2], [-4.29, -1.23, 30.05], [-7.14, -2.88, 28.95], [-2.86, -2.06, 27.72], [-5.72, -2.06, 27.72], [-7.14, -4.53, 27.72], [-4.29, -4.53, 27.7], [-4.29, -1.23, 26.51], [-5.72, -0.41, 25.31], [-2.86, -0.41, 25.32], [-4.29, -2.88, 25.31], [-7.14, -2.88, 25.32], [-4.29, -4.54, 24.1], [-5.74, -3.64, 22.95], [-2.85, -3.64, 22.94], [-1.44, -1.18, 22.82], [-4.29, -1.24, 22.96], [-7.14, -2.88, 21.63], [-2.78, -2.2, 20.25], [-5.78, -2.19, 20.27], [-7.14, -4.72, 20.71], [-4.28, -4.45, 20.69]], "relaxed_positions_A": [[-4.28, -4.56, 7.27], [-2.85, -0.05, 8.51], [-4.28, -1.33, 9.2], [-5.71, -3.67, 9.86], [-4.28, -2.49, 10.89], [-5.71, -1.33, 11.86], [-4.28, -3.85, 12.31], [-2.85, 0.0, 13.35], [-4.29, -1.14, 14.32], [-5.73, -3.56, 14.78], [-4.23, -2.48, 15.82], [-5.67, -1.43, 16.81], [-4.27, -3.89, 17.22], [-5.69, -4.92, 18.33], [-4.27, -1.31, 19.22], [-7.13, -4.56, 7.27], [-5.7, -0.05, 8.51], [-1.42, -1.33, 9.2], [-2.86, -3.67, 9.86], [-7.13, -2.49, 10.89], [-2.86, -1.33, 11.86], [-7.14, -3.85, 12.31], [0.0, 0.0, 13.35], [-1.42, -1.11, 14.37], [-2.82, -3.57, 14.74], [-1.48, -2.48, 15.85], [-2.88, -1.38, 16.84], [-7.14, -3.9, 17.23], [-0.02, -0.01, 18.3], [-1.43, -1.48, 19.0], [-4.29, -4.44, 31.22], [-5.72, -3.61, 30.3], [-2.86, -3.61, 30.3], [-1.43, -1.15, 30.29], [-4.29, -1.14, 30.15], [-7.14, -2.79, 29.04], [-2.86, -1.97, 27.81], [-5.71, -1.97, 27.82], [-7.14, -4.44, 27.82], [-4.28, -4.44, 27.8], [-4.29, -1.14, 26.61], [-5.7, -0.32, 25.38], [-2.85, -0.32, 25.38], [-4.28, -2.79, 25.4], [-7.13, -2.79, 25.4], [-4.27, -4.44, 24.16], [-5.72, -3.55, 23.0], [-2.83, -3.55, 23.0], [-1.42, -1.08, 22.86], [-4.27, -1.16, 23.0], [-7.12, -2.83, 21.68], [-2.78, -2.07, 20.38], [-5.77, -2.08, 20.36], [-7.13, -4.66, 20.74], [-4.27, -4.42, 20.69]], "largest_force_eV_per_A": 0.057}, "run_times": ["structure search with the learned potential PET-MAD and D3 (55 atoms): 107 s on 16 vCPUs (AMD EPYC).", "r²SCAN+rVV10 relaxation of a slab in our DFT code, 5 runs (25 to 55 atoms): 31 to 220 s each on 16 vCPUs (Intel Xeon).", "r²SCAN+rVV10 single point of a slab in our DFT code, 5 runs (25 to 55 atoms): 40 to 218 s each on 16 vCPUs (Intel Xeon)."]}